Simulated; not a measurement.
{"formula": "AgZn2InTe4", "space_group": "I-42m", "property": "pair of antisites", "of": {"defect": "In and Zn on each other's sites", "charge": 0}, "method": {"name": "r²SCAN+rVV10 supercell, relaxed in a fixed cell", "program": "dft", "known_error": "It wasn't checked against measurement; in our tests larger cells changed it by up to 0.52 eV, and may change it by more where the two atoms aren't neighbours or leave their sites."}, "notes": ["Two nearby atoms of unlike elements, from among Ag, In, Te and Zn, were exchanged in a supercell of 64 atoms that repeats every 12.5 Å, and all atoms were relaxed in the fixed cell.", "Only the neutral defect was calculated, though in a crystal with a gap a charged one may cost less.", "The values leave out spin–orbit coupling.", "The remaining notes are on the crystal's structure and ground state.", "r²SCAN+rVV10 puts Cu's and Ag's filled d levels too high, so such a compound's gap is typically 0.6 to 1.1 eV too narrow, and can close.", "With spin–orbit coupling a gap in r²SCAN+rVV10 is usually too narrow, so it needn't be nearer the real one than the gap without."], "structure": {"cell": {"a": 6.259, "c": 12.526}, "sites": [["Ag", "2a", 0, 0, 0], ["Zn", "4d", 0, 0.5, 0.25], ["In", "2b", 0, 0, 0.5], ["Te", "8i", 0.2472, 0.2472, 0.1335]], "relaxed_in": "r²SCAN+rVV10", "starting_structure": "a calculated one from the Materials Project"}, "values": {"energy_to_exchange_two_nearby_atoms_eV": 0.17}, "ground_state": {"method": "r²SCAN+rVV10", "program": "dft", "energy_above_hull_meV_per_atom": 10, "magnetic_order": "none"}, "notes_on_the_results": {"notes": ["The cheapest pair is In–Zn (4.43 Å), whose exchange takes 0.17 eV.", "The mean distance to the atoms that were nearest to each site goes from 2.79 to 2.64 Å with Zn on In's site (4 Te) and from 2.65 to 2.81 Å with In on Zn's site (4 Te).", "The crystal's gap in r²SCAN+rVV10 is 1.08 eV, and the swap leaves no level deep in it, and no free electrons or holes.", "A learned potential (PET-OMat) gave DFT its first guesses, and found no other low minimum by pushing the atoms around this pair, leaving aside any in which it goes back. Also relaxed: Ag–Zn (4.43 Å), 0.03 eV higher; Ag–In (4.43 Å), 0.70 eV higher. Further pairs were relaxed only with that potential, which puts In–Te (2.79 Å), Ag–Te (2.75 Å) and Te–Zn (2.65 Å) higher, though it can misrank them."]}, "run_times": {"this_property": ["The learned potential PET-OMat, relaxations of a supercell with an antisite pair (64 atoms, 6 defect positions): 41 s on 16 vCPUs (Intel Xeon).", "r²SCAN+rVV10 relaxation in a fixed cell, 4 runs (64 atoms, 9 k-points): from 68 s (4 steps) to 93 s (5 steps) on 16 vCPUs (AMD EPYC), summing to 5.2 min.", "r²SCAN+rVV10 single point, 3 runs (64 atoms, 9 k-points, spin-polarised): 6 to 7 s each on one H100 GPU, summing to 19 s.", "r²SCAN+rVV10 single point, 4 runs (64 atoms): from 81 s to 3.5 min (both of those: 16 k-points) on 16 vCPUs, summing to 8.8 min.", "r²SCAN+rVV10 single point, 3 runs: from 9 s (8 atoms, 128 k-points) to 4.3 min (64 atoms, 9 k-points, spin-polarised) on 4 vCPUs (Intel Xeon), summing to 4.6 min.", "Together these used 4.2 vCPU-hours and 19 s of an H100.", "Its runs, timed or not, include those on the perfect crystal."]}}